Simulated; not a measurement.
{"formula": "Fe14GaGe", "space_group": "Cmmm", "property": "plasma frequency and Fermi velocity", "method": {"name": "r²SCAN", "program": "The DFT code and BoltzTraP2 26.3.1", "known_error": "In our tests on 28 metals, its plasma frequencies missed the measured ones by 13% in the median and were mostly too high, most of all in the magnets Fe and FeSn, at 1.7 and 2.6 times the measured."}, "notes": ["BoltzTraP2 interpolated the bands from 1281 irreducible k-points. The sums over the Fermi surface are at 300 K, without spin–orbit coupling. The plasma frequency is Drude's, unscreened. All electrons are taken to have one mean free path λ, which isn't calculated. Correlations that make electrons heavier are left out.", "These are the figures of the magnetic order that is given, and can change much with that order.", "The remaining notes are on the crystal's structure and ground state.", "r²SCAN puts the magnetic metals Cr, Fe and Co too low in energy beside many of their compounds, so one that has been made can seem unstable, most of all where that element is among its competing phases.", "r²SCAN can give a metal moments that are too large, or that the real one lacks, and can choose the wrong order."], "structure": {"cell": {"a": 5.994, "b": 8.007, "c": 7.979}, "sites": [["Fe", "2a", 0, 0, 0], ["Fe", "2b", 0.5, 0, 0], ["Fe", "4e", 0.25, 0.25, 0], ["Fe", "4f", 0.25, 0.25, 0.5], ["Fe", "8n", 0, 0.2503, 0.2537], ["Fe", "8o", 0.2498, 0, 0.2452], ["Ga", "2c", 0.5, 0, 0.5], ["Ge", "2d", 0, 0, 0.5]], "relaxed_in": "r²SCAN", "starting_structure": "a calculated one from the Alexandria database"}, "values": {"plasma_frequency_eV": 4.75, "rms_fermi_velocity_1e5_m_per_s": 4.5, "resistivity_times_mean_free_path_1e-16_ohm_m2": 11.8, "lowest_plasma_frequency_eV": 4.54, "highest_plasma_frequency_eV": 5.0, "resistivity_times_mean_free_path_along_best_axis_1e-16_ohm_m2": 10.1, "resistivity_times_mean_free_path_along_worst_axis_1e-16_ohm_m2": 13.6, "spin_polarisation_of_current_percent": 59}, "ground_state": {"method": "r²SCAN", "program": "dft", "energy_above_hull_meV_per_atom": 28, "magnetic_order": "ferromagnetic"}, "notes_on_the_results": {"notes": ["The plasma frequency is 5.00 eV along a, 4.70 along b and 4.54 along c, with a root mean square of 4.75.", "The resistivity times λ is 10.1 × 10⁻¹⁶ Ω m² along a, 12.4 along b and 13.6 along c, with a harmonic mean of 11.8.", "The mean plasma frequency is 4.23 eV for the majority spin and 2.16 eV for the minority spin, which add in squares. In these sums the two spins have 0.18 and 0.33 states per eV and atom, with root-mean-square velocities of 6.83 and 2.52 × 10⁵ m/s. With one relaxation time, the current's spin polarisation is 59%, in favour of the majority spin."]}, "run_times": {"this_property": ["r²SCAN single point with band energies, 15 runs (16 atoms, 1,152 k-points, spin-polarised): from 53 s (bands at 160 k-points) to 1.9 min (bands at 256 k-points) on 16 vCPUs (AMD EPYC), summing to 21 min.", "BoltzTraP2, band interpolation and Boltzmann transport, 4 runs (16 atoms): from 14 s (22 bands, 476 irreducible k-points) to 23 s (23 bands, 1,281 irreducible k-points) on 4 vCPUs (AMD EPYC), summing to 68 s.", "Together these used 5.6 vCPU-hours."]}}